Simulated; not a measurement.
{"material": "MgAg2Cd", "structure_type": "space group Fm-3m", "space_group": "Fm-3m (225)", "method": "Plane-wave PAW DFT, on a perfect, fully ordered crystal. r²SCAN, PBEsol and RPBE each relaxed it at 0 K within its space group, and searched its primitive cell for a lower electronic or magnetic state. Each keeps its own lattice. The main method is r²SCAN, whose lattice and moments any further method takes, with no such search. Spin–orbit coupling is left out unless it's named. The linearised Boltzmann equation was solved with harmonic phonons and their couplings from density-functional perturbation theory. It leaves out thermal expansion, anharmonicity, defects, and scattering by other electrons or by spins. A mean resistivity is that of the mean conductivity. A mean free path is the Fermi surface's ρλ over the resistivity, unless it's weighted by the current.", "lab_check": "This method missed its lab check. At room temperature the main method differed from the measured phonon-limited resistivities of 10 compounds by a factor of 1.6 on average (7 too low). Studies of one compound can differ by 70%. It differed from 16 less certain values, most of which include defects' resistance, by a factor of 1.9 on average (15 too low).", "conventional_cell_by_method": {"r²SCAN": {"a_A": 6.6408}, "PBEsol": {"a_A": 6.5833}, "RPBE": {"a_A": 6.8101}}, "primitive_cell_in_r²SCAN": {"vectors_A": [[0.0, 3.3204, 3.3204], [3.3204, 0.0, 3.3204], [3.3204, 3.3204, 0.0]], "fractional_sites": [["Mg", 0.0, 0.0, 0.0], ["Ag", 0.25, 0.25, 0.25], ["Ag", 0.75, 0.75, 0.75], ["Cd", 0.5, 0.5, 0.5]]}, "by_method": {"r²SCAN": {"resistivity_uohm_cm": {"295 K": 4.39, "373 K": 5.6, "673 K": 10.2}, "at_295_K": {"mean_free_path_nm": 21.3, "current_weighted_mean_free_path_nm": 22.3}, "on_the_0_K_Fermi_surface": {"electron_phonon_coupling": 0.287, "transport_coupling": 0.293, "log_mean_phonon_meV": 9.47, "squared_plasma_energy_eV2": 76.5}}, "PBEsol": {"resistivity_uohm_cm": {"295 K": 4.43, "373 K": 5.64, "673 K": 10.3}, "at_295_K": {"mean_free_path_nm": 20.8, "current_weighted_mean_free_path_nm": 21.9}, "on_the_0_K_Fermi_surface": {"electron_phonon_coupling": 0.279, "transport_coupling": 0.29, "log_mean_phonon_meV": 9.0, "squared_plasma_energy_eV2": 74.7}}, "RPBE": {"resistivity_uohm_cm": {"295 K": 5.3, "373 K": 6.75, "673 K": 12.3}, "at_295_K": {"mean_free_path_nm": 18.3, "current_weighted_mean_free_path_nm": 19.1}, "on_the_0_K_Fermi_surface": {"electron_phonon_coupling": 0.325, "transport_coupling": 0.32, "log_mean_phonon_meV": 8.22, "squared_plasma_energy_eV2": 69.5}}, "r²SCAN with spin–orbit coupling": {"resistivity_uohm_cm": {"295 K": 4.49, "373 K": 5.72, "673 K": 10.4}, "at_295_K": {"mean_free_path_nm": 20.9, "current_weighted_mean_free_path_nm": 21.9}, "on_the_0_K_Fermi_surface": {"electron_phonon_coupling": 0.29, "transport_coupling": 0.297, "log_mean_phonon_meV": 9.41, "squared_plasma_energy_eV2": 75.8}}}, "mean_resistivity_at_295_K": {"range_across_methods_as_percent_of_their_mean": 20.0, "over_copper's_in_the_same_functional": {"r²SCAN": 2.65, "PBEsol": 2.73, "RPBE": 2.84, "r²SCAN with spin–orbit coupling": 2.71}}, "convergence_in_r²SCAN_at_295_K": {"meshes": {"electrons": [16, 16, 16], "phonons": [4, 4, 4], "scattering": [16, 16, 16]}, "compared_with": "only a scattering mesh of half the divisions", "largest_change_of_the_resistivity_along_an_axis_percent": 0.1}, "run_times": ["r²SCAN relaxation of the crystal, with a search for lower electronic states, in the DFT code (4 atoms): 33 s on 32 vCPUs (Intel Xeon).", "PBEsol relaxation of the crystal, with a search for lower electronic states, in the DFT code (4 atoms): 33 s on 32 vCPUs (AMD EPYC).", "RPBE relaxation of the crystal, with a search for lower electronic states, in the DFT code (4 atoms): 34 s on 32 vCPUs (AMD EPYC).", "r²SCAN phonons and phonon-limited resistivity, in the DFT code, 2 runs (4 atoms): 46 to 47 s each on one H100.", "PBEsol phonons and phonon-limited resistivity, in the DFT code, 2 runs (4 atoms): 283 to 399 s each on 32 vCPUs (Intel Xeon).", "RPBE phonons and phonon-limited resistivity, in the DFT code, 2 runs (4 atoms): 44 to 56 s each on one H100.", "r²SCAN with spin–orbit coupling phonons and phonon-limited resistivity, in the DFT code, 2 runs (4 atoms): 92 to 98 s each on one H100."]}